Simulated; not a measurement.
{"formula": "C6H2CdN2O4", "space_group": "P2_1/c", "property": "Bader charges", "method": {"name": "r²SCAN+rVV10, with Bader's analysis of the density", "program": "our DFT code", "known_error": "In our tests on over 100 crystals, our DFT code's and VASP's mean charges of an element differed by 0.01 e in the median, and by about 0.3 e at most, in perchlorates, where our DFT code's match a calculation with all the electrons."}, "notes": ["Sites are numbered by element in the order of the structure's list, and are given only where an element's atoms differ by 0.05 e or more.", "A Bader charge is not an oxidation state: in a salt it's usually smaller, and in an alloy it also counts how the atoms share the space.", "Our own script averages the atoms' charges, and gives any maximum of the density on a bond between two like atoms of a non-metal or metalloid to those atoms.", "The remaining notes are on the crystal's structure and ground state.", "The gap in r²SCAN+rVV10 is typically 20 to 30% too narrow, by our tests."], "structure": {"cell": {"a": 10.407, "b": 5.446, "c": 11.738, "beta": 103.64}, "sites": [["Cd", "4e", 0.2316, 0.2416, 0.2639], ["C", "4e", 0.0225, 0.6919, 0.4364], ["C", "4e", 0.049, 0.5947, 0.8634], ["C", "4e", 0.1213, 0.5994, 0.5274], ["C", "4e", 0.3807, 0.7297, 0.2819], ["C", "4e", 0.4444, 0.6116, 0.3982], ["C", "4e", 0.4446, 0.2101, 0.0253], ["O", "4e", 0.0435, 0.0169, 0.7163], ["O", "4e", 0.1654, 0.5111, 0.8911], ["O", "4e", 0.3143, 0.5929, 0.204], ["O", "4e", 0.3991, 0.5438, 0.7728], ["N", "4e", 0.0978, 0.0916, 0.0899], ["N", "4e", 0.3905, 0.097, 0.9249], ["H", "4e", 0.2177, 0.6849, 0.5515], ["H", "4e", 0.3985, 0.1225, 0.5463]], "relaxed_in": "r²SCAN+rVV10", "starting_structure": "a measured one from the Crystallography Open Database"}, "values": {"mean_charges_e": {"Cd": 1.38, "C": 0.98, "O": -1.25, "N": -1.3, "H": 0.16}, "charges_of_unlike_sites_e": {"C1": 0.57, "C2": 1.79, "C3": 0.59, "C4": 1.8, "C5": 0.57, "C6": 0.58}, "mean_basin_volumes_Å3": {"Cd": 15.4, "C": 7.4, "O": 16.0, "N": 13.8, "H": 5.4}}, "ground_state": {"method": "r²SCAN+rVV10", "program": "our DFT code", "energy_above_hull_meV_per_atom": 202, "magnetic_order": "none"}, "run_times": {"this_property": ["Our DFT code, r²SCAN+rVV10 single point with Bader charges (60 atoms, 72 k-points): 44 s on 16 vCPUs (AMD EPYC)."]}}